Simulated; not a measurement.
{"formula": "Cu2InAlS4", "space_group": "I-4", "property": "band gap", "method": {"name": "HSE06, without phonons or spin–orbit coupling, but for the values that name the coupling", "program": "dft", "known_error": "In our tests on 80 compounds of Cu or Ag, HSE06 missed the measured gap by 0.35 eV on average, and was usually too narrow."}, "structure": {"cell": {"a": 5.406, "c": 10.805}, "sites": [["Cu", "2a", 0, 0, 0], ["Cu", "2c", 0, 0.5, 0.25], ["In", "2b", 0, 0, 0.5], ["Al", "2d", 0, 0.5, 0.75], ["S", "8g", 0.2319, 0.2399, 0.8674]], "relaxed_in": "r²SCAN", "starting_structure": "a calculated one from the Materials Project"}, "values": {"band_gap_eV": 2.07, "gap_type": "direct", "valence_top_at": "Γ", "conduction_bottom_at": "Γ", "least_direct_gap_eV": 2.07, "band_gap_with_spin_orbit_eV": 2.05}, "ground_state": {"method": "r²SCAN", "program": "dft", "energy_above_hull_meV_per_atom": 5, "band_gap_eV": 1.17, "magnetic_order": "none"}, "notes_on_the_results": {"notes": ["The gap with spin–orbit coupling is HSE06's, less the 0.02 eV that the coupling takes from the gap in r²SCAN on this structure."]}, "run_times": {"this_property": ["HSE06 single point (8 atoms, 5×5×5 k-mesh): 12 s on 16 vCPUs (AMD EPYC).", "r²SCAN+SOC single point with band energies (8 atoms, 75 k-points, with a search for the band edges over many further k-points): 18 s on 16 vCPUs (AMD EPYC).", "Together these used 8.0 vCPU-minutes.", "Of these, the runs added for a study of the band edges with spin–orbit coupling (methods run: r²SCAN+SOC) used 4.8 vCPU-minutes.", "A calculation may also rest on runs that weren't added for it."]}}